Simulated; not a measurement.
{"formula": "Rb2SrZn2S4", "space_group": "C2/m", "property": "relaxed structure and formation energy", "method": {"name": "r²SCAN+rVV10", "program": "dft"}, "notes": ["A learned potential took the relaxation's first steps, and DFT finished it. No distortion of lower symmetry was looked for, except any that an order of spins or orbitals brings, so the crystal may be unstable against one.", "The hull is built from a list of measured and predicted phases of these elements, in the same method. Most of those were relaxed by a learned potential and then loosely by DFT, which in a few left the potential's cell as it was.", "A label such as S1 counts that element's sites, in the structure's order.", "Our list of phases has no other structure of this formula, so none was compared.", "The gap in r²SCAN+rVV10 is typically 20 to 30% too narrow, by our tests."], "values": {"formation_energy_eV_per_atom": -1.463, "energy_above_hull_meV_per_atom": 22, "cohesive_energy_eV_per_atom": 3.61, "band_gap_eV": 2.63, "gap_is_direct": false, "least_direct_gap_eV": 2.69, "density_g_per_cm3": 3.68, "volume_Å3_per_atom": 25.94, "magnetic_order": "none", "dimensions_of_bonding": 3, "is_polar": false, "nearest_neighbours_Å": {"Zn–S": 2.27, "Sr–S": 2.91, "Rb–S": 3.35}, "neighbours": {"Rb": "7 S at 3.35 to 3.69 Å", "Sr": "6 S (4 at 2.91 and 2 at 3.06 Å) [SrS₆ octahedron, angles 83 to 97°]", "Zn": "4 S (1 at 2.27, 1 at 2.41 and 2 at 2.45 Å) [ZnS₄ tetrahedron, angles 102 to 114°]", "S1": "3 Zn (1 at 2.41 and 2 at 2.45 Å), 1 Sr at 3.06 Å and 3 Rb (2 at 3.46 and 1 at 3.69 Å)", "S2": "1 Zn at 2.27 Å, 2 Sr at 2.91 Å and 4 Rb (2 at 3.35 and 2 at 3.41 Å)"}, "shortest_distances_of_other_pairs_Å": {"Zn–Zn": 3.07, "Sr–Zn": 3.45, "Rb–Zn": 3.77, "Rb–Rb": 3.79}, "lowest_mixture_of_other_formulas": [{"formula": "Rb2Zn3S4", "space_group": "Ibam", "share_of_atoms": 0.5, "formation_energy_eV_per_atom": -1.162, "structure_is_from": "the Materials Project"}, {"formula": "Rb2ZnS2", "space_group": "Ibam", "share_of_atoms": 0.278, "formation_energy_eV_per_atom": -1.263, "structure_is_by_analogy": true}, {"formula": "SrS", "space_group": "Fm-3m", "share_of_atoms": 0.222, "formation_energy_eV_per_atom": -2.489, "structure_is_from": "the Materials Project"}], "energy_above_that_mixture_meV_per_atom": 22}, "structure": {"cell": {"a": 15.666, "b": 4.047, "c": 7.878, "beta": 110.77}, "sites": [["Rb", "4i", 0.1268, 0, 0.5431], ["Sr", "2a", 0, 0, 0], ["Zn", "4i", 0.3274, 0, 0.0293], ["S", "4i", 0.2086, 0, 0.1576], ["S", "4i", 0.4705, 0, 0.2397]], "relaxed_in": "r²SCAN+rVV10", "before_relaxation": {"source": "a calculated one from the Alexandria database", "space_group": "C2/m", "cell": {"a": 15.94, "b": 4.107, "c": 8.056, "beta": 111.03}, "sites": [["Rb", "4i", 0.1255, 0, 0.5482], ["Sr", "2a", 0, 0, 0], ["Zn", "4i", 0.3274, 0, 0.0297], ["S", "4i", 0.2086, 0, 0.1545], ["S", "4i", 0.4709, 0, 0.2362]]}}, "notes_on_the_results": {"notes": ["Through its 6 S, Sr shares edges with 2 Sr and 4 Zn, and corners with 2 Zn. Through its 4 S, Zn shares edges with 2 Sr and 2 Zn, and corners with 1 Sr and 2 Zn (Zn–S–Zn 112°). That count leaves out Rb.", "The formation energy is relative to bcc Rb, fcc Sr (ferromagnetic in r²SCAN+rVV10, unlike the real metal; the moments lower that metal by about 8 meV per Sr atom), hcp Zn and orthorhombic S₈.", "No moments survive from a start with parallel spins.", "The band gap is indirect, from the zone-boundary point k = (1, 0, −0.5) to Γ. The least direct gap lies at Γ. Here k is in the reciprocal axes of the conventional cell."], "on_the_method": {"known_error": "On compounds with a large volume per atom in our tests, it missed measured formation enthalpies by 0.06 eV per atom and volumes by 1.7% on average. Its competing phases and elements may have used any of our builds. Put on one zero, their energies agreed within 0.13 meV per atom in nine of ten, but about one magnetic run in fifty ended in another state."}}, "run_times": {"relaxation_and_ground_state": ["The learned potential PET-MAD, first guess at the structure, which DFT may not use (9 atoms): 11 s on 4 vCPUs (AMD EPYC).", "r²SCAN+rVV10 single point (9 atoms, 48 k-points, spin-polarised): 8 s on 4 vCPUs (AMD EPYC).", "r²SCAN+rVV10 single point (9 atoms, 200 k-points): 13 s on 16 vCPUs (Intel Xeon).", "r²SCAN+rVV10 relaxation (9 atoms, 48 k-points, 5 steps): 32 s on 16 vCPUs (Intel Xeon).", "r²SCAN+rVV10 single point with band energies (9 atoms, 48 k-points, bands at 92 k-points): 4 s on 16 vCPUs (AMD EPYC).", "r²SCAN+rVV10 single point with band energies (9 atoms, 48 k-points, bands at 21 k-points): 11 s on 4 vCPUs (Intel Xeon).", "Together these used 15 vCPU-minutes."]}}